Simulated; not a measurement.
{"formula": "Pd5GeBi", "space_group": "P4/mmm", "property": "plasma frequency and Fermi velocity", "method": {"name": "r²SCAN", "program": "The DFT code and BoltzTraP2 26.3.1", "known_error": "In our tests on 28 metals, its plasma frequencies missed the measured ones by 13% in the median and were mostly too high, most of all in the magnets Fe and FeSn, at 1.7 and 2.6 times the measured."}, "notes": ["BoltzTraP2 interpolated the bands from 405 irreducible k-points. The sums over the Fermi surface are at 300 K, without spin–orbit coupling. The plasma frequency is Drude's, unscreened. All electrons are taken to have one mean free path λ, which isn't calculated. Correlations that make electrons heavier are left out."], "values": {"plasma_frequency_eV": 4.17, "rms_fermi_velocity_1e5_m_per_s": 5.33, "resistivity_times_mean_free_path_1e-16_ohm_m2": 16.0, "lowest_plasma_frequency_eV": 4.09, "highest_plasma_frequency_eV": 4.21, "resistivity_times_mean_free_path_along_best_axis_1e-16_ohm_m2": 15.1, "resistivity_times_mean_free_path_along_worst_axis_1e-16_ohm_m2": 17.9}, "structure": {"cell": {"a": 4.05, "c": 7.18}, "sites": [["Pd", "1a", 0, 0, 0], ["Pd", "4i", 0, 0.5, 0.2963], ["Ge", "1b", 0, 0, 0.5], ["Bi", "1c", 0.5, 0.5, 0]], "relaxed_in": "r²SCAN", "starting_structure": "a calculated one, made by putting other elements into a structure from the Materials Project or the Crystallography Open Database and relaxing it with the learned potential PET-OMat"}, "ground_state": {"method": "r²SCAN", "program": "dft", "energy_above_hull_meV_per_atom": 0, "magnetic_order": "none"}, "notes_on_the_results": {"notes": ["The plasma frequency is 4.21 eV in the ab plane and 4.09 along c, with a root mean square of 4.17. On their own k-mesh, these sums have 0.39 states per eV and atom at the Fermi level.", "The resistivity times λ is 15.1 × 10⁻¹⁶ Ω m² in the ab plane and 17.9 along c, with a harmonic mean of 16.0."]}, "run_times": {"this_property": ["r²SCAN single point with band energies, 2 runs (7 atoms, 384 k-points): 17 s (bands at 75 k-points) and 19 s (bands at 175 k-points) on 4 vCPUs (AMD EPYC).", "r²SCAN single point with band energies, 3 runs (7 atoms, 384 k-points): from 10 s (bands at 405 k-points) to 17 s (bands at 320 k-points) on 16 vCPUs (AMD EPYC), summing to 39 s.", "BoltzTraP2, band interpolation and Boltzmann transport, 3 runs (7 atoms, 5 bands): from 7 s (175 irreducible k-points) to 8 s (405 irreducible k-points) on 4 vCPUs (AMD EPYC), summing to 23 s.", "Together these used 14 vCPU-minutes."]}}